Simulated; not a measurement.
{"formula": "ScBr4", "space_group": "C2/m", "property": "electric field gradients and quadrupole couplings", "method": {"name": "r²SCAN+rVV10", "program": "dft", "known_error": "In our tests on 74 crystals, 83 quadrupole couplings of various elements lay typically 10% from the measured ones, and within 25% four times in five, though small ones can be far off."}, "notes": ["The gradients are for atoms at rest. Vzz is the tensor's principal value of largest size. A coupling is the size of eQVzz/h, for the isotope's tabulated quadrupole moment Q (Stone, IAEA, INDC(NDS)-0833, 2021). A site's number counts its element's sites in the structure's order.", "The remaining notes are on the crystal's structure and ground state.", "The gap of a halide in r²SCAN+rVV10 is typically 25 to 35% too narrow, by our tests."], "caution": "Some of these results are doubtful; see the notes after them.", "values": {"sites": {"Sc": {"Vzz_1e21_V_per_m2": -0.151, "asymmetry": 0.91, "isotope": "45Sc", "quadrupole_coupling_size_MHz": 0.802, "highest_NQR_line_MHz": 0.156}, "Br1": {"Vzz_1e21_V_per_m2": -13.1, "asymmetry": 0.1, "Vzz_axis": "at 89° to its shortest bond (to Sc)", "isotope": "79Br", "quadrupole_coupling_size_MHz": 97.6, "highest_NQR_line_MHz": 48.9}, "Br2": {"Vzz_1e21_V_per_m2": 111, "asymmetry": 0.01, "Vzz_axis": "towards a neighbouring Br", "isotope": "79Br", "quadrupole_coupling_size_MHz": 825, "highest_NQR_line_MHz": 412}, "Br3": {"Vzz_1e21_V_per_m2": -12.3, "asymmetry": 0.22, "Vzz_axis": "at 90° to its shortest bond (to Sc)", "isotope": "79Br", "quadrupole_coupling_size_MHz": 91.5, "highest_NQR_line_MHz": 46.1}}}, "structure": {"cell": {"a": 6.688, "b": 11.533, "c": 9.424, "beta": 100.59}, "sites": [["Sc", "4g", 0, 0.1681, 0], ["Br", "4i", 0.1045, 0, 0.8364], ["Br", "4i", 0.338, 0, 0.5238], ["Br", "8j", 0.1353, 0.3231, 0.8344]], "relaxed_in": "r²SCAN+rVV10", "starting_structure": "a calculated one from the Open Quantum Materials Database"}, "ground_state": {"method": "r²SCAN+rVV10", "program": "dft", "energy_above_hull_meV_per_atom": 54, "magnetic_order": "none"}, "notes_on_the_results": {"notes": ["By Löwdin's projections, Br1's p orbital along the axis of Vzz holds 1.87 electrons, and the two across it 1.76 each on average; Br2's p orbital along the axis of Vzz holds 1.04 electrons, and the two across it 1.99 each on average; Br3's p orbital along the axis of Vzz holds 1.87 electrons, and the two across it 1.76 each on average. These counts move charge from anions to cations, so they compare only between sites with like neighbours, and to about 0.03 electron. In our tests such counts followed large changes of a gradient, but not always those of about 10%.", "Where the asymmetry is near 1, Vzz's sign and axis say little."]}, "run_times": {"this_property": ["r²SCAN+rVV10 single point with electric field gradients (10 atoms, 135 k-points): 10 s on 16 vCPUs (Intel Xeon).", "r²SCAN+rVV10 single point (10 atoms, 135 k-points): 13 s on 16 vCPUs (Intel Xeon).", "Together these used 6.1 vCPU-minutes."]}}